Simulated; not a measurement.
{"formula": "HgTlPbAs", "space_group": "P3m1", "property": "band gap", "method": {"name": "HSE06, without phonons or spin–orbit coupling, but for the values that name the coupling", "program": "dft", "known_error": "In our tests HSE06 closed several narrow gaps, of up to 0.3 eV, and an optical one of 0.75 eV. A zero can also be false where the real crystal has a lower symmetry."}, "structure": {"cell": {"a": 4.141, "c": 8.598}, "sites": [["Hg", "1a", 0, 0, 0], ["Tl", "1b", "1/3", "2/3", 0.2489], ["Pb", "1a", 0, 0, 0.6381], ["As", "1c", "2/3", "1/3", 0.4658]], "relaxed_in": "r²SCAN+rVV10", "starting_structure": "a calculated one from the Alexandria database"}, "values": {"band_gap_eV": 0.0, "band_gap_with_spin_orbit_eV": 0.0}, "ground_state": {"method": "r²SCAN+rVV10", "program": "dft", "energy_above_hull_meV_per_atom": 103, "band_gap_eV": 0.0, "band_gap_with_spin_orbit_eV": 0.0, "magnetic_order": "none"}, "notes_on_the_results": {"notes": ["When HSE06 is made self-consistent with spin–orbit coupling, there is still no gap."]}, "run_times": {"this_property": ["HSE06 single point with band energies (4 atoms, 196 k-points, bands at 7 k-points): 33 s on 16 vCPUs (Intel Xeon).", "r²SCAN+SOC single point with band energies (4 atoms, 243 k-points, with a search for the band edges over many further k-points): 15 s on 16 vCPUs (Intel Xeon).", "HSE06+SOC single point with band energies (4 atoms, 196 k-points, bands at 4 k-points): 9.8 min on 16 vCPUs (Intel Xeon).", "r²SCAN single point, 2 runs (4 atoms): 7 s (72 k-points) and 46 s (1,944 k-points) on 4 vCPUs (Intel Xeon).", "r²SCAN single point with band energies (4 atoms, 450 k-points, bands at 212 k-points): 37 s on 4 vCPUs (Intel Xeon).", "Together these used 2.9 vCPU-hours."]}}